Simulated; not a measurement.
{"formula": "KNaTa2O6", "space_group": "P4/mmm", "property": "band gap", "method": {"name": "HSE06, without phonons or spin–orbit coupling, but for the values that name the coupling", "program": "dft", "known_error": "In our tests on 25 oxides of early transition metals to which it gave 2 to 4 eV, HSE06 missed the measured gap, mostly an edge of absorption, by 0.4 eV on average, and was usually too wide."}, "notes": ["The change that spin–orbit coupling makes to the gap is from HSE06 made self-consistent with it."], "values": {"band_gap_eV": 3.66, "gap_type": "indirect, but nearly direct", "valence_top_at": "Z", "conduction_bottom_at": "Γ", "least_direct_gap_eV": 3.69, "least_direct_gap_at": "Γ", "band_gap_with_spin_orbit_eV": 3.53, "gap_type_with_spin_orbit": "indirect", "least_direct_gap_with_spin_orbit_eV": 3.56}, "structure": {"cell": {"a": 5.612, "c": 3.967}, "sites": [["K", "1a", 0, 0, 0], ["Na", "1c", 0.5, 0.5, 0], ["Ta", "2e", 0, 0.5, 0.5], ["O", "2f", 0, 0.5, 0], ["O", "4k", 0.2521, 0.2521, 0.5]], "relaxed_in": "r²SCAN", "starting_structure": "a calculated one, made by putting other elements into a structure from the Materials Project or the Crystallography Open Database and relaxing it with the learned potential PET-OMat"}, "ground_state": {"method": "r²SCAN", "program": "dft", "energy_above_hull_meV_per_atom": 13, "band_gap_eV": 2.71, "band_gap_with_spin_orbit_eV": 2.56, "magnetic_order": "none"}, "run_times": {"this_property": ["HSE06 single point (10 atoms, 64 k-points): 5 s on 16 vCPUs (AMD EPYC).", "HSE06 single point with band energies (10 atoms, 45 k-points, bands at 1 k-point): 6 s on 16 vCPUs (Intel Xeon).", "HSE06+SOC single point with band energies (10 atoms, 45 k-points, bands at 1 k-point): 15 s on 16 vCPUs (AMD EPYC).", "Together these used 6.9 vCPU-minutes."]}}